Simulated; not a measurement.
{"formula": "RbThSe2Cl", "space_group": "P2_1/m", "property": "orbital make-up of the electronic states", "method": {"name": "r²SCAN+rVV10, with Löwdin's projections of the states", "program": "our DFT code", "known_error": "In our tests on 61 crystals, our DFT code and VASP agreed within 0.05 eV on a centre and 1 point on a share nine times in ten, but another choice of orbitals often changes a share by 10 to 60% of itself, and typically moves a centre by 0.1 eV, or by 0.3 for an early metal's d and 0.7 for a metal's p."}, "notes": ["Our DFT code projects the states on free atoms' orbitals, made orthogonal by Löwdin's method, and our own script averages over energy, so counts and shares are approximate.", "A shell's centre is the mean energy of the middle 80% of its filled states, over all its element's atoms, and its marks are the means around their 10% and 90% points. Its count includes its share of the bonds, so a formally empty shell has one too.", "Energies are from the valence-band top, and states are counted down to −12 eV, or −17 for Rb 4p, Th 6d, Se 4p and Cl 3p. A shell may have gaps between its marks, so its centre is a mean and needn't be a level. Weight in a distant band can pull a mark far out, and the centre too.", "The shares of the highest filled and the lowest empty state are means over any states that are degenerate with them. Those within 0.3 eV can differ, since a flatter band nearby can outweigh that state.", "In reality the 5f states of Th are much changed by spin–orbit coupling and by correlation, which are left out, so their figures are only a rough guide.", "The rest of the states lies in shells that aren't named, such as most elements' outer s, or in no orbital, as between the atoms. Most metals' empty p shells aren't projected on, so their neighbours' counts and shares take in part of that weight.", "The d shell of Th is wide enough to take in part of the neighbours' states, so its weight in the filled states can be too high.", "The f shell of Th is empty in the free atom, so its count is mixed in from other states, and its weight in the filled states depends much on the projection.", "r²SCAN puts the empty f levels of Th too low, so their share of the lowest empty states can be too high.", "These states are calculated without spin–orbit coupling, which would split Rb 4p, Se 4p, Th 5f and Th 6d.", "The remaining notes are on the crystal's structure and ground state.", "The gap in r²SCAN+rVV10 is typically 20 to 30% too narrow, by our tests."], "structure": {"cell": {"a": 9.144, "b": 4.304, "c": 9.198, "beta": 104.45}, "sites": [["Rb", "2e", 0.2429, 0.25, 0.3134], ["Th", "2e", 0.3318, 0.25, 0.8227], ["Se", "2e", 0.6461, 0.25, 0.375], ["Se", "2e", 0.6612, 0.25, 0.9538], ["Cl", "2e", 0.0296, 0.25, 0.7656]], "relaxed_in": "r²SCAN+rVV10", "starting_structure": "a calculated one from the Alexandria database"}, "values": {"filled_shells": {"Rb 4p": {"electrons_per_atom": 6.0, "centre_eV": -9.66, "lower_mark_eV": -9.8, "upper_mark_eV": -9.6}, "Th 6d": {"electrons_per_atom": 2.2, "centre_eV": null, "lower_mark_eV": null, "upper_mark_eV": -0.6}, "Th 5f": {"electrons_per_atom": 0.6, "centre_eV": -0.78, "lower_mark_eV": -3.6, "upper_mark_eV": -0.1}, "Se 4p": {"electrons_per_atom": 4.7, "centre_eV": -0.96, "lower_mark_eV": -2.2, "upper_mark_eV": -0.2}, "Cl 3p": {"electrons_per_atom": 5.5, "centre_eV": -2.46, "lower_mark_eV": -3.1, "upper_mark_eV": -1.6}}, "shares_within_0.3_eV_of_the_valence_band_top_percent": {"Se 4p": 84, "Th 5f": 8, "Th 6d": 3, "Cl 3p": 2, "the rest": 3}, "shares_within_0.3_eV_of_the_conduction_band_bottom_percent": {"Th 6d": 59, "Th 5f": 17, "Se 4p": 11, "the rest": 13}, "shares_of_the_highest_filled_state_percent": {"Se 4p": 83, "Th 5f": 10, "Cl 3p": 3, "Th 6d": 2, "the rest": 2}, "shares_of_the_lowest_empty_state_percent": {"Th 6d": 65, "Se 4p": 10, "Th 5f": 8, "the rest": 17}}, "ground_state": {"method": "r²SCAN+rVV10", "program": "our DFT code", "energy_above_hull_meV_per_atom": 62, "magnetic_order": "none"}, "notes_on_the_results": {"notes": ["Part of Th 6d lies far down, among the s bands, which pull its lower mark down to −11.3 eV, and can pull its centre too, which comes out at −2.76 eV, so neither is given as a value.", "The highest energy at which Rb 4p holds most of the states is −9.52 eV, and the next band begins 6.35 eV above that."]}, "run_times": {"this_property": ["Our DFT code, r²SCAN+rVV10 single point with density of states (10 atoms, 54 k-points, 637-point k-mesh for the density of states): 30 s on 16 vCPUs (Intel Xeon)."]}}